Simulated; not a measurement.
{"formula": "La2Ag2SnSi", "space_group": "P3m1", "property": "Mössbauer parameters", "of": {"nucleus": "119Sn"}, "method": {"name": "r²SCAN", "program": "dft", "known_error": "In our tests its isomer shifts missed 27 measured ones by 0.12 mm/s on average, and its splittings were typically a quarter off, and too large for tin(II)."}, "notes": ["The parameters are for atoms at rest. Velocities are for the γ ray of 23.87 keV. The splitting has the sign of eQVzz, for the excited level's tabulated quadrupole moment Q of −132 mb (Stone, IAEA, INDC(NDS)-0833, 2021).", "The isomer shift is against CaSnO₃ or SnO₂, from the density at the nucleus by a straight line that is fitted to the measured shifts of 27 sites. How well it ranks similar crystals hasn't been tested.", "Spin–orbit coupling is left out, which can move the gradients at and beside Sn. In our tests it moved some heavy elements' by next to nothing, and Bi's in Bi₂Se₃ by over half."], "values": {"sites": {"Sn": {"isomer_shift_mm_per_s": 1.77, "quadrupole_splitting_mm_per_s": -0.06, "Vzz_1e21_V_per_m2": 0.67, "asymmetry": 0, "Vzz_axis": "along c"}}}, "structure": {"cell": {"a": 4.653, "c": 8.102}, "sites": [["La", "1a", 0, 0, 0], ["La", "1a", 0, 0, 0.4822], ["Ag", "1b", "1/3", "2/3", 0.2293], ["Ag", "1c", "2/3", "1/3", 0.7137], ["Sn", "1b", "1/3", "2/3", 0.7669], ["Si", "1c", "2/3", "1/3", 0.269]], "relaxed_in": "r²SCAN", "starting_structure": "a calculated one from the Open Quantum Materials Database"}, "ground_state": {"method": "r²SCAN", "program": "dft", "energy_above_hull_meV_per_atom": 31, "magnetic_order": "none"}, "notes_on_the_results": {"notes": ["By Löwdin's projections, Sn's valence shell holds 1.41 s and 3.39 p electrons, of which the p orbital along the axis of Vzz holds 1.14 electrons, and the two across it 1.12 each on average. These counts move charge from anions to cations, so they compare only between sites with like neighbours, and to about 0.03 electron. In our tests an imbalance of under 0.2 electron followed the gradient poorly. In a few test crystals an s electron was worth about +3.6 mm/s of shift, and a p electron −0.4."]}, "run_times": {"this_property": ["r²SCAN single point with electric field gradients (6 atoms, 3,000 k-points): 22 s on 16 vCPUs (AMD EPYC).", "r²SCAN single point with electric field gradients (6 atoms, 1,536 k-points): 40 s on 4 vCPUs (AMD EPYC).", "r²SCAN single point (6 atoms, 648 k-points): 27 s on 4 vCPUs (AMD EPYC).", "Together these used 10 vCPU-minutes."]}}